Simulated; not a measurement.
{"formula": "C16H26Cl2N4O4Pt", "space_group": "P-1", "property": "Bader charges", "method": {"name": "r²SCAN+rVV10, with Bader's analysis of the density", "program": "our DFT code", "known_error": "In our tests on over 100 crystals, our DFT code's and VASP's mean charges of an element differed by 0.01 e in the median, and by about 0.3 e at most, in perchlorates, where our DFT code's match a calculation with all the electrons."}, "notes": ["Sites are numbered by element in the order of the structure's list, and are given only where an element's atoms differ by 0.05 e or more.", "A Bader charge is not an oxidation state: in a salt it's usually smaller, and in an alloy it also counts how the atoms share the space.", "Our own script averages the atoms' charges, and gives any maximum of the density on a bond between two like atoms of a non-metal or metalloid to those atoms.", "The values leave out spin–orbit coupling."], "caution": "The crystal's structure or ground state is in some doubt; see the notes after the results.", "structure": {"cell": {"a": 7.626, "b": 8.04, "c": 9.47, "alpha": 65.75, "beta": 86.67, "gamma": 65.4}, "sites": [["N", "2i", 0.012, 0.2666, 0.9135], ["N", "2i", 0.2856, 0.8062, 0.0646], ["H", "2i", -0.0029, 0.3947, 0.4043], ["H", "2i", 0.0486, 0.3579, 0.1639], ["H", "2i", 0.1744, 0.1492, 0.4477], ["H", "2i", 0.2353, 0.5072, 0.4361], ["H", "2i", 0.2861, 0.1387, 0.9526], ["H", "2i", 0.2584, 0.2912, 0.6017], ["H", "2i", 0.2518, 0.7076, 0.6188], ["H", "2i", 0.3032, 0.2599, 0.2028], ["H", "2i", 0.3771, 0.4807, 0.882], ["H", "2i", 0.4172, 0.8312, 0.4137], ["H", "2i", 0.4448, 0.4921, 0.6156], ["H", "2i", 0.4526, 0.6742, 0.84], ["H", "2i", 0.4689, 0.8815, 0.565], ["Pt", "1a", 0, 0, 0], ["C", "2i", 0.1476, 0.3081, 0.3931], ["C", "2i", 0.1533, 0.5734, 0.1397], ["C", "2i", 0.1653, 0.366, 0.2182], ["C", "2i", 0.2823, 0.344, 0.479], ["C", "2i", 0.3241, 0.6132, 0.1278], ["C", "2i", 0.4105, 0.6226, 0.6407], ["C", "2i", 0.4723, 0.5463, 0.8156], ["C", "2i", 0.5014, 0.241, 0.4694], ["O", "2i", 0.1826, 0.2824, 0.9028], ["O", "2i", 0.4098, 0.8789, 0.0408], ["Cl", "2i", 0.0181, 0.0072, 0.7513]], "relaxed_in": "r²SCAN+rVV10", "starting_structure": "a measured one from the Crystallography Open Database"}, "values": {"mean_charges_e": {"N": -0.57, "H": 0.07, "Pt": 1.28, "C": 0.16, "O": -0.65, "Cl": -0.44}, "charges_of_unlike_sites_e": {"N1": -0.64, "N2": -0.5, "H1": 0.02, "H2": 0.06, "H3": 0.02, "H4": 0.0, "H5": 0.65, "H6": 0.02, "H7": 0.02, "H8": 0.04, "H9": 0.06, "H10": 0.01, "H11": 0.01, "H12": 0.03, "H13": -0.01, "C1": 0.03, "C2": 0.61, "C3": 0.03, "C4": 0.01, "C5": 0.55, "C6": 0.03, "C7": 0.03, "C8": 0.01, "O1": -0.72, "O2": -0.59}, "mean_basin_volumes_Å3": {"N": 9.5, "H": 6.1, "Pt": 13.3, "C": 8.0, "O": 16.0, "Cl": 32.7}}, "ground_state": {"method": "r²SCAN+rVV10", "program": "our DFT code", "energy_above_hull_meV_per_atom": 294, "magnetic_order": "none"}, "notes_on_the_results": {"notes": ["The remaining notes are on the crystal's structure and ground state.", "In our tests on crystals of molecules, so narrow a gap in r²SCAN+rVV10 was typically 25 to 40% narrower than HSE06's."]}, "run_times": {"this_property": ["Our DFT code, r²SCAN+rVV10 single point with Bader charges (53 atoms, 80 k-points): 33 s on 16 vCPUs (AMD EPYC)."]}}